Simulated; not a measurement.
{"material": "amorphous SiO₂/largely crystalline HfO₂ with an oxide layer of 75% B and 25% Zr", "family": "dipole layers between amorphous silica and largely crystalline hafnia", "design": {"dopant": "B", "codopant": "Zr", "share": 25}, "added_cations_1e14_per_cm2": {"B": 5.44, "Zr": 1.81}, "method": "Learned potentials made this structure. NEP89 quenched the two films, and PET-MAD relaxed them, and then, with every mass set to 25 u, melted the middle of the stack at 5000 K, held it at 3200 K for 4.5 ps, cooled it to 1400 K in 9 ps and then to 100 K, and relaxed it. r²SCAN at 500 eV (PAW, Γ point, dipole correction) then relaxed it for up to 12 steps, towards 0.12 eV/Å. Atoms tagged 0 stayed where the potentials put them, and those tagged 2 moved as one body. The undoped stacks' and crystalline oxides' values were calculated beforehand in the DFT code, with the same PAW files. A threshold shift is the vacuum step of a blank, which is the same stack with a layer of HfO₂, less this stack's.", "check_against_measurements": "This method missed its check: for six elements, differences between mean shifts were 0.32 V off, where 0.25 was allowed and predicting no change gives 0.44. That supports a large change's direction, and not its size. The other quantities are unchecked. No measured shift was compared for B. No measured shift was compared for Zr.", "limits": "There is no silicon channel, gate metal or fixed charge, and the layer was put at the interface by hand. The potentials have no explicit long-range electrostatics. PET-MAD's energies favour large dipoles more than r²SCAN's do, so it probably exaggerates differences between layers. The slab's free faces can set its gap. The melt's height is fixed by an assumed volume for each oxide, which the added thickness mostly repeats.", "note": "This is one small glass. Its step scatters from glass to glass by 0.6 to 1.2 V, depending on the layer, so only the mean of many is a prediction. A state's shares are as the DFT code divides it among the atoms, and another division would give other shares.", "zero_of_the_shifts": "The blank only adds HfO₂ to HfO₂, which should shift nothing, yet its vacuum step lies 0.26 ± 0.05 V from that of the stack with no layer, for an unknown cause. So the zero of these shifts is unsure by about that much, and those from the blank were mostly more negative than the measured ones. This layer's mean shift is negative from the blank and positive from the stack with no layer, so the calculation doesn't show which way it moves a threshold.", "threshold_shift_of_all_cells_V": {"mean": -0.006, "standard_error": 0.083, "cells": 126, "mean_from_the_stack_with_no_layer": 0.252}, "r2SCAN": {"vacuum_step_hafnia_less_silica_eV": -0.1, "slab_gap_eV": 3.6, "highest_filled_state_shares": {"O": 0.96, "Si": 0.0, "Hf": 0.04, "B": 0.0, "Zr": 0.0}, "lowest_empty_state_shares": {"O": 0.43, "Si": 0.05, "Hf": 0.38, "B": 0.02, "Zr": 0.12}, "threshold_shift_V": -1.002, "largest_force_left_eV_per_angstrom": 0.113, "dopants": {"B": {"effective_coordination_number": 2.96, "oxygen_bond_angstrom": 1.37, "share_of_its_oxygens_on_Si": 0.06, "share_of_its_oxygens_on_Hf": 0.81}, "Zr": {"effective_coordination_number": 5.79, "oxygen_bond_angstrom": 2.114, "share_of_its_oxygens_on_Si": 0.36, "share_of_its_oxygens_on_Hf": 0.64}}, "Si_O_Si_bridges": 44, "oxygens_on_one_Si": 8, "O_O_bonds": 0}, "structure_from_the_learned_potentials": {"cell_angstrom": [10.5, 10.5, 28.0], "elements": "O Si O Si O O Si Si O Si O Si O O O O Si O O O O Si Si O O O Si O O O O O Si O O O O Si O O O O Si O O Si Si Si O O O Si O O Si O O O O O O Si Si O O O O O Si Si Si Si O O O O O Hf O Hf O Hf O O O O Hf O O O Hf O O O Hf Hf O O O O O Hf O O O Hf O O O O O Hf Hf Hf Hf Hf Hf O O Hf O O O O Hf Hf O Hf O O Hf O Hf O O O O Hf Hf Hf O O O O O O B B O B O Zr B B O O O B O O Zr O O O O", "tags": "110001111000001110101000011001101010100010010100000011001001111111111100121211121111221212211211111221221222122112122122212212122222111122121211111111111111111111111", "positions_angstrom": [[2.387, 7.316, 13.086], [6.86, 3.065, 10.984], [5.775, 4.204, 5.283], [0.482, 7.724, 5.927], [7.397, 4.171, 7.293], [2.917, 3.547, 9.679], [3.857, 9.973, 11.894], [1.942, 6.298, 11.874], [8.121, 3.67, 11.894], [7.151, 4.893, 5.846], [1.87, 5.605, 8.162], [2.647, 4.184, 8.172], [4.549, 8.046, 6.184], [10.038, 4.964, 7.158], [6.986, 2.708, 9.404], [7.134, 5.39, 9.907], [5.781, 6.288, 9.68], [0.224, 9.252, 5.382], [7.924, 7.691, 9.367], [6.677, 8.81, 7.297], [5.288, 3.492, 11.308], [1.114, 0.074, 5.835], [10.056, 5.0, 5.527], [2.691, 8.866, 8.088], [0.391, 0.531, 7.203], [1.34, 1.364, 11.485], [3.912, 4.266, 10.771], [0.072, 7.45, 7.502], [1.223, 1.496, 5.054], [9.9, 5.884, 9.532], [9.526, 0.351, 11.767], [8.544, 4.627, 5.022], [2.139, 8.674, 9.676], [0.797, 4.043, 5.046], [4.984, 0.479, 11.346], [3.434, 2.932, 5.338], [6.853, 10.173, 9.619], [5.918, 7.465, 6.816], [4.088, 4.281, 7.437], [10.306, 6.548, 5.044], [3.0, 5.03, 11.871], [8.363, 1.619, 7.388], [0.286, 5.98, 8.182], [8.521, 6.549, 11.679], [2.669, 10.062, 5.888], [8.464, 6.36, 10.117], [9.507, 0.617, 8.01], [7.537, 9.067, 8.643], [5.611, 6.534, 8.108], [2.092, 7.518, 5.875], [8.942, 9.605, 8.115], [4.738, 3.371, 6.24], [7.188, 1.526, 11.662], [9.985, 1.254, 9.435], [7.131, 2.637, 7.778], [1.788, 3.089, 7.3], [0.523, 5.648, 12.26], [5.706, 2.26, 7.011], [6.842, 6.506, 5.878], [6.362, 7.042, 13.419], [3.29, 9.357, 10.56], [6.553, 0.105, 11.151], [5.982, 8.082, 12.289], [4.455, 5.472, 9.896], [2.339, 2.479, 13.975], [1.923, 7.207, 10.444], [4.619, 8.878, 12.852], [0.828, 9.598, 10.014], [0.194, 0.466, 10.668], [1.69, 1.309, 13.102], [1.808, 2.898, 5.662], [3.081, 8.616, 6.522], [9.209, 7.208, 14.142], [1.993, 8.893, 22.974], [4.637, 0.846, 16.726], [5.493, 8.891, 22.97], [5.412, 10.458, 19.275], [0.157, 6.244, 18.771], [2.129, 4.045, 16.3], [3.744, 2.494, 22.536], [0.101, 0.016, 17.13], [3.614, 0.701, 18.613], [6.991, 9.36, 12.097], [8.656, 8.616, 15.829], [3.746, 3.963, 21.145], [7.245, 3.962, 21.154], [4.742, 7.672, 17.219], [2.002, 6.45, 22.918], [1.894, 5.096, 19.282], [0.243, 3.966, 21.157], [7.243, 2.489, 22.54], [10.06, 2.588, 16.76], [8.725, 7.306, 18.453], [8.993, 6.449, 22.925], [3.662, 4.567, 18.49], [0.313, 1.246, 18.767], [6.478, 6.539, 16.898], [0.447, 5.627, 16.872], [4.639, 2.76, 17.963], [1.997, 3.642, 22.966], [7.247, 1.237, 20.954], [9.076, 9.162, 17.866], [3.752, 6.492, 20.959], [0.236, 1.24, 20.959], [9.128, 5.069, 19.378], [5.496, 5.081, 21.442], [0.241, 9.212, 21.16], [7.246, 6.49, 20.963], [5.603, 0.796, 14.316], [3.742, 9.212, 21.153], [8.991, 3.641, 22.974], [8.423, 3.496, 15.941], [1.383, 2.214, 15.825], [3.745, 7.743, 22.546], [9.027, 1.908, 12.976], [0.243, 7.745, 22.553], [8.993, 5.082, 21.45], [1.846, 0.013, 19.324], [5.494, 1.198, 22.906], [7.243, 7.742, 22.55], [3.742, 1.237, 20.954], [9.278, 0.033, 19.306], [7.245, 9.209, 21.155], [5.495, 6.448, 22.919], [7.265, 7.145, 15.175], [0.242, 2.494, 22.544], [2.062, 1.96, 17.837], [5.494, 10.325, 21.437], [0.245, 6.492, 20.968], [8.991, 8.893, 22.978], [1.992, 10.329, 21.442], [5.491, 3.64, 22.966], [1.565, 9.15, 16.658], [2.351, 0.311, 15.668], [5.734, 8.143, 18.876], [5.42, 5.145, 19.274], [1.992, 1.202, 22.91], [8.992, 10.329, 21.443], [7.309, 5.804, 18.702], [1.996, 5.082, 21.444], [7.666, 4.234, 17.52], [8.989, 1.199, 22.917], [7.782, 1.815, 14.579], [3.654, 6.06, 17.297], [5.68, 7.478, 10.812], [7.941, 5.197, 14.9], [2.364, 7.148, 14.453], [9.694, 8.155, 14.994], [2.968, 8.114, 15.29], [6.452, 1.611, 14.914], [0.587, 8.136, 18.1], [4.179, 10.024, 15.033], [1.498, 5.25, 16.081], [5.169, 2.084, 16.905], [6.185, 2.464, 16.021], [7.174, 9.732, 17.856], [9.705, 3.535, 14.01], [6.175, 9.442, 18.701], [3.479, 9.302, 17.562], [0.275, 1.133, 13.933], [9.259, 5.376, 13.101], [0.453, 8.533, 15.109], [5.567, 8.605, 15.599], [2.873, 0.08, 13.058], [1.858, 5.998, 14.974]]}, "structure_after_r2SCAN": {"cell_angstrom": [10.5, 10.5, 28.0], "elements": "O Si O Si O O Si Si O Si O Si O O O O Si O O O O Si Si O O O Si O O O O O Si O O O O Si O O O O Si O O Si Si Si O O O Si O O Si O O O O O O Si Si O O O O O Si Si Si Si O O O O O Hf O Hf O Hf O O O O Hf O O O Hf O O O Hf Hf O O O O O Hf O O O Hf O O O O O Hf Hf Hf Hf Hf Hf O O Hf O O O O Hf Hf O Hf O O Hf O Hf O O O O Hf Hf Hf O O O O O O B B O B O Zr B B O O O B O O Zr O O O O", "tags": "110001111000001110101000011001101010100010010100000011001001111111111100121211121111221212211211111221221222122112122122212212122222111122121211111111111111111111111", "positions_angstrom": [[2.256, 7.301, 12.953], [6.837, 3.0, 10.974], [5.775, 4.204, 5.283], [0.482, 7.724, 5.927], [7.397, 4.171, 7.293], [2.9, 3.522, 9.667], [3.826, 9.906, 11.849], [1.892, 6.225, 11.778], [8.114, 3.595, 11.845], [7.151, 4.893, 5.846], [1.87, 5.605, 8.162], [2.647, 4.184, 8.172], [4.549, 8.046, 6.184], [10.038, 4.964, 7.158], [6.967, 2.683, 9.392], [7.148, 5.379, 9.877], [5.783, 6.246, 9.66], [0.224, 9.252, 5.382], [7.935, 7.701, 9.376], [6.677, 8.81, 7.297], [5.271, 3.424, 11.306], [1.114, 0.074, 5.835], [10.056, 5.0, 5.527], [2.691, 8.866, 8.088], [0.391, 0.531, 7.203], [1.297, 1.275, 11.425], [3.912, 4.22, 10.76], [0.072, 7.45, 7.502], [1.223, 1.496, 5.054], [9.889, 5.874, 9.512], [9.48, 0.219, 11.7], [8.544, 4.627, 5.022], [2.099, 8.62, 9.64], [0.797, 4.043, 5.046], [4.951, 0.408, 11.297], [3.434, 2.932, 5.338], [6.835, 10.168, 9.596], [5.918, 7.465, 6.816], [4.088, 4.281, 7.437], [10.306, 6.548, 5.044], [3.025, 5.025, 11.841], [8.363, 1.619, 7.388], [0.286, 5.98, 8.182], [8.532, 6.498, 11.667], [2.669, 10.062, 5.888], [8.463, 6.356, 10.106], [9.507, 0.617, 8.01], [7.537, 9.067, 8.643], [5.611, 6.534, 8.108], [2.092, 7.518, 5.875], [8.942, 9.605, 8.115], [4.738, 3.371, 6.24], [7.159, 1.462, 11.63], [9.976, 1.241, 9.432], [7.131, 2.637, 7.778], [1.788, 3.089, 7.3], [0.505, 5.49, 12.105], [5.706, 2.26, 7.011], [6.842, 6.506, 5.878], [6.331, 6.919, 13.284], [3.224, 9.317, 10.531], [6.519, 0.045, 11.135], [5.937, 8.019, 12.226], [4.488, 5.386, 9.859], [2.273, 2.425, 13.865], [1.891, 7.136, 10.352], [4.565, 8.78, 12.775], [0.769, 9.517, 9.953], [0.158, 0.374, 10.625], [1.661, 1.217, 13.03], [1.808, 2.898, 5.662], [3.081, 8.616, 6.522], [9.208, 6.982, 14.11], [1.742, 8.7, 22.633], [4.617, 0.698, 16.541], [5.242, 8.698, 22.629], [5.21, 10.24, 18.976], [-0.097, 6.084, 18.445], [2.054, 3.965, 16.156], [3.493, 2.3, 22.195], [-0.09, -0.089, 16.843], [3.443, 0.592, 18.369], [6.956, 9.292, 12.063], [8.52, 8.634, 15.475], [3.495, 3.77, 20.804], [6.994, 3.768, 20.813], [4.524, 7.46, 16.95], [1.751, 6.257, 22.577], [1.594, 4.904, 18.965], [-0.008, 3.773, 20.816], [6.991, 2.296, 22.199], [9.926, 2.458, 16.697], [8.477, 7.113, 17.913], [8.741, 6.256, 22.584], [3.338, 4.377, 18.148], [0.072, 1.134, 18.484], [6.17, 6.258, 16.573], [0.23, 5.446, 16.545], [4.498, 2.628, 17.705], [1.746, 3.448, 22.625], [6.996, 1.043, 20.613], [8.892, 9.039, 17.528], [3.5, 6.298, 20.619], [-0.016, 1.047, 20.618], [8.876, 4.965, 19.065], [5.245, 4.887, 21.101], [-0.01, 9.018, 20.819], [6.995, 6.296, 20.622], [5.558, 0.63, 14.147], [3.49, 9.018, 20.812], [8.74, 3.447, 22.633], [8.272, 3.363, 15.825], [1.257, 2.127, 15.685], [3.493, 7.549, 22.206], [9.022, 1.784, 12.909], [-0.008, 7.551, 22.212], [8.742, 4.888, 21.109], [1.644, -0.181, 18.928], [5.243, 1.004, 22.565], [6.992, 7.548, 22.209], [3.491, 1.043, 20.613], [9.053, -0.116, 18.982], [6.994, 9.015, 20.814], [5.243, 6.254, 22.578], [7.188, 7.002, 15.047], [-0.01, 2.3, 22.203], [1.91, 1.949, 17.71], [5.243, 10.132, 21.096], [-0.006, 6.299, 20.627], [8.74, 8.699, 22.637], [1.74, 10.135, 21.102], [5.239, 3.446, 22.626], [1.432, 9.081, 16.538], [2.258, 0.274, 15.592], [5.599, 7.927, 18.566], [5.134, 4.988, 18.929], [1.74, 1.008, 22.57], [8.74, 10.136, 21.102], [7.02, 5.687, 18.432], [1.745, 4.889, 21.103], [7.423, 4.057, 17.329], [8.738, 1.005, 22.576], [7.753, 1.615, 14.446], [3.283, 5.988, 17.112], [5.636, 7.465, 10.735], [7.854, 5.023, 14.735], [2.235, 7.082, 14.313], [9.623, 8.077, 14.795], [2.855, 8.0, 15.168], [6.41, 1.434, 14.747], [0.363, 7.993, 17.844], [4.121, 9.901, 14.959], [1.378, 5.151, 15.869], [5.102, 1.955, 16.703], [6.123, 2.328, 15.815], [6.987, 9.575, 17.556], [9.73, 3.38, 13.95], [6.001, 9.249, 18.401], [3.399, 9.19, 17.286], [0.25, 0.997, 13.849], [9.261, 5.229, 13.03], [0.38, 8.469, 14.92], [5.463, 8.446, 15.402], [2.848, 0.01, 13.008], [1.759, 5.896, 14.776]]}, "run_times": ["melt and quench of 2 cells with the learned potential PET-MAD, 64 runs (165 atoms): 2,003 to 8,393 s each on 4 vCPUs (AMD EPYC, Intel Xeon).", "r²SCAN relaxation, 128 runs (165 atoms): 113 to 844 s each on 16 vCPUs (AMD EPYC, Intel Xeon).", "HSE06 single point, 4 runs (165 atoms): 447 to 680 s each on 16 vCPUs (AMD EPYC, Intel Xeon)."]}